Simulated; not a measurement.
{"formula": "Zn3AsI3", "space_group": "Pm", "property": "band gap", "method": {"name": "HSE06, without phonons or spin–orbit coupling, but for the values that name the coupling", "program": "dft", "known_error": "In our tests on 150 semiconductors to which it gave 1 to 4 eV, HSE06 missed the measured gap by 0.3 eV on average, and was up to about 1 eV too narrow in ionic ones."}, "notes": ["The change that spin–orbit coupling makes to the gap is from HSE06 made self-consistent with it.", "In our tests on 16 gaps under 4 eV, HSE06 with the coupling was 0.2 eV narrower than measured on average, and it can be 1 eV narrower in an ionic crystal."], "values": {"band_gap_eV": 2.51, "gap_type": "direct", "valence_top_at": "Γ", "conduction_bottom_at": "Γ", "least_direct_gap_eV": 2.51, "band_gap_with_spin_orbit_eV": 2.41, "least_direct_gap_with_spin_orbit_eV": 2.41}, "structure": {"cell": {"a": 6.934, "b": 4.19, "c": 7.312, "beta": 90.12}, "sites": [["Zn", "1a", 0, 0, 0], ["Zn", "1a", 0.4688, 0, 0.7313], ["Zn", "1b", 0.0285, 0.5, 0.5795], ["As", "1a", 0.1281, 0, 0.7004], ["I", "1a", 0.6268, 0, 0.056], ["I", "1b", 0.1311, 0.5, 0.2069], ["I", "1b", 0.6295, 0.5, 0.5436]], "relaxed_in": "r²SCAN+rVV10", "starting_structure": "a calculated one, made by putting other elements into a structure from the Materials Project or the Crystallography Open Database and relaxing it with the learned potential PET-OMat"}, "ground_state": {"method": "r²SCAN+rVV10", "program": "dft", "energy_above_hull_meV_per_atom": 0, "band_gap_eV": 2.02, "band_gap_with_spin_orbit_eV": 1.94, "magnetic_order": "none"}, "run_times": {"this_property": ["HSE06 single point with band energies (7 atoms, 48 k-points, bands at 3 k-points): 19 s on 16 vCPUs (AMD EPYC).", "HSE06 single point (7 atoms, 18 k-points): 10 s on 16 vCPUs (Intel Xeon).", "HSE06+SOC single point (7 atoms, 18 k-points): 28 s on 16 vCPUs (AMD EPYC).", "Together these used 15 vCPU-minutes."]}}